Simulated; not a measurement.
{"formula": "ZnTe", "space_group": "F-43m", "property": "point defect", "of": {"defect": "Te on Zn's site"}, "method": {"name": "r²SCAN+rVV10 supercell at one k-point, searched from several starting structures in PBEsol, corrected for its size, and set against HSE06's band edges", "program": "VASP 6.6.1, with our DFT code for the band edges and the permittivity, and pydefect 0.10.1 for the correction", "known_error": "This sort of defect wasn't checked systematically, but donors' levels deeper than 0.1 eV were 0.4 eV from measured ones on average, and anion vacancies' 0.6 eV; formation energies were 0.5 eV off for Schottky and Frenkel pairs, nearly all in halides, and a like calculation of neutral oxygen vacancies was 0.8 eV off."}, "notes": ["Charges from +4 to −2 were calculated, in a supercell of 54 atoms whose images lie 12.9 Å apart. There, at one mean-value k-point, away from Γ, VASP relaxed 29 defect structures with PBEsol, and then, with r²SCAN+rVV10, the best at each charge that the defect held. A relaxation stops, often at its first step in the second functional, once it is predicted to gain under 4 meV more in the first or 8 meV in the second, and that gain is counted. One that runs out of steps may have up to 50 meV left. The size correction (after Kumagai and Oba) uses a static permittivity of 10.3.", "The remaining notes are on the crystal's structure and ground state.", "The gap in r²SCAN+rVV10 is typically 20 to 30% too narrow, by our tests.", "With spin–orbit coupling a gap in r²SCAN+rVV10 is usually too narrow, so it needn't be nearer the real one than the gap without."], "caution": "Some of these results are doubtful; see the notes after them.", "structure": {"cell": {"a": 6.082}, "sites": [["Zn", "4a", 0, 0, 0], ["Te", "4c", 0.25, 0.25, 0.25]], "relaxed_in": "r²SCAN+rVV10", "starting_structure": "a calculated one from the Materials Project"}, "values": {"host_band_gap_eV": 2.32, "stable_charges": [2, 1, 0, -1, -2], "transition_levels": [{"charges": "+2/+1", "above_valence_band_eV": 0.11, "below_conduction_band_eV": 2.21}, {"charges": "+1/0", "above_valence_band_eV": 0.66, "below_conduction_band_eV": 1.66}, {"charges": "0/-1", "above_valence_band_eV": 1.22, "below_conduction_band_eV": 1.1}, {"charges": "-1/-2", "above_valence_band_eV": 1.48, "below_conduction_band_eV": 0.84}], "formation_energy_with_fermi_level_at_valence_band_top_eV": {"+2": 1.08, "+1": 1.19, "0": 1.85, "-1": 3.07, "-2": 4.55}, "formation_energy_with_fermi_level_in_mid_gap_eV": 1.85, "growth_for_these_energies": {"favours_the_defect": "most", "chemical_potentials_from_elements_at_0_K_eV": {"Te": 0.0, "Zn": -1.07}, "in_equilibrium_with": ["elemental Te"]}, "opposite_growth": {"chemical_potentials_from_elements_at_0_K_eV": {"Te": -1.07, "Zn": 0.0}, "in_equilibrium_with": ["elemental Zn"], "adds_to_formation_energy_eV": 2.13}, "unpaired_electrons": {"+2": 0, "+1": 1, "0": 0, "-1": 1, "-2": 0}, "capture_of_a_carrier": {"charge_before": -1, "captures": "hole", "zero_phonon_line_eV": 1.22, "relaxation_energy_eV": 0.52, "mean_phonon_energy_meV": 9, "huang_rhys_factor": 58.4, "classical_barrier_to_nonradiative_capture_eV": 0.24, "emission_peak_if_radiative_eV": 0.7, "emission_width_at_300_K_eV": 0.39}}, "ground_state": {"method": "r²SCAN+rVV10", "program": "our DFT code", "energy_above_hull_meV_per_atom": 0, "magnetic_order": "none"}, "notes_on_the_results": {"notes": ["Aligned by the mean electrostatic potential, HSE06's valence-band top lies 0.26 eV below r²SCAN+rVV10's, and its conduction-band bottom 0.22 eV above r²SCAN+rVV10's, whose gap is 1.84 eV with the supercell's settings. These values leave out spin–orbit coupling, which narrows the ground state's gap by 0.28 eV. Unless it is said below, a deep level stays put while those edges move, so its depth changes by that edge's shift.", "At a charge of +2, it has 4 Te at 2.88 to 3.00 Å, where Zn had 4 Te at 2.63 Å. At a charge of +1, with one unpaired electron and 80% of the atoms' spin on two Te, it has 4 Te at 2.86 to 3.34 Å, where Zn had 4 Te at 2.63 Å, and lies 0.8 Å off the site. At a charge of 0, it has 3 Te at 2.84 to 2.91 Å, where Zn had 4 Te at 2.63 Å (of which 1 Te is now 3.51 Å away), and lies 1.1 Å off the site. At a charge of −1, with one unpaired electron and 59% of the atoms' spin on one Te, it has 3 Te at 2.85 to 3.38 Å and 1 Zn at 3.47 Å, where Zn had 4 Te at 2.63 Å (of which 1 Te is now 3.50 Å away), and lies 1.5 Å off the site, and 2 Te atoms have moved 0.7 Å away from the defect's site. At a charge of −2, it has 2 Zn at 2.71 Å and 2 Te at 2.84 to 3.01 Å, where Zn had 4 Te at 2.63 Å (of which 2 Te are now 3.64 Å away), and lies 1.7 Å off the site, and one Te atom has moved 1.5 Å away from the defect's site.", "At a charge of −1 the defect can capture a hole from the valence-band top, which frees 1.22 eV. The atoms then move, by 10.4 amu^½ Å in mass-weighted distance, and give 0.52 eV to phonons, so the emission peaks at 0.70 eV. Of that relaxation, 0.05 eV is the correction for the cell's size, mostly for the ions' polarisation beyond it. The motion and its forces are only those within the cell. By the forces that set off that motion, the phonons' mean energy is 9 meV, and so the Huang–Rhys factor is 58. That makes the band 0.16 eV wide at half its height in the cold, and 0.39 eV at 300 K. The two states' parabolas cross 0.24 eV up, which is the classical barrier to capture without light. Any error in HSE06's gap passes into these energies. Stiff modes rule the phonons' mean energy, so the Huang–Rhys factor is a lower bound. In our tests in GaN, this method's emission peaks were 0.15 to 0.9 eV too low.", "That near the valence-band top, and at so high a charge, (+2/+1) may not lie in the gap at all, given the error of the correction for the cell's size.", "With the Fermi level less than 0.04 eV below the conduction-band bottom its energy is below zero, so it would form until it had pushed the Fermi level back.", "The level (+2/+1) lies inside r²SCAN's own valence band, and would leave the gap if it moved with that edge to HSE06's. Only the nearest neighbours are listed, so longer bonds may be left out.", "The remaining notes are on the crystal's structure and ground state.", "The crystal's relaxation began in space group P3_1 with 6 atoms in the primitive cell, and ended within 0.03 Å of the higher symmetry of space group F-43m."]}, "run_times": {"this_property": ["Our DFT code, r²SCAN single point, 2 runs (2 atoms): 4 s (6×6×6 k-mesh) and 6 s (9×9×9 k-mesh) on 4 vCPUs.", "Our DFT code, r²SCAN single point with band energies, 3 runs (2 atoms): from 5 s (7×7×7 k-mesh, bands at 4 k-points) to 7 s (6×6×6 k-mesh, bands at 45 k-points) on 4 vCPUs (AMD EPYC), summing to 18 s.", "Our DFT code, HSE06 single point with band energies (2 atoms, 6×6×6 k-mesh, bands at 3 k-points): 13 s on 16 vCPUs (AMD EPYC).", "Our DFT code, r²SCAN DFPT Γ-point phonons, permittivity and Born charges with their ground state (2 atoms, 7×7×7 k-mesh, further k-points of its own for the field's response): 16 s on 4 vCPUs (AMD EPYC).", "pydefect, finite-size charge corrections, 28 runs: 2 to 3 s each on 4 vCPUs, summing to 67 s.", "Its runs, timed or not, include those on the perfect crystal, and any on an element, but not those behind its hull of competing phases."]}}